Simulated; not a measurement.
{"formula": "SrPt12B6", "space_group": "R-3m", "property": "optical response and colour of a metal", "method": {"name": "r²SCAN", "program": "dft", "known_error": "In our tests on 21 metals, its reflectance near 633 nm missed the measured one by 4 percentage points in the median, but by 19 to 28 in copper, TiN and AuAl₂, and in an earlier test by 38 in VN."}, "notes": ["The spectrum is that of independent particles, without local fields or spin–orbit coupling. The free electrons' damping isn't calculated, but taken as 0.1 eV. The transitions between bands are smeared by 0.1 eV, and their lifetimes, which would smooth peaks and dips, are left out.", "A reflectance is a flat surface's at normal incidence, and the colour is that of its mirror reflection in daylight. They and ε are means over polarisations. The film is free-standing and has that mean ε, and the sunlight is AM1.5G. The sphere is far smaller than the wavelength, and a value for a range is a mean over photon energy.", "The lowest plasmon is taken as the first energy at which ε₁ rises through zero with an ε₂ under 2, or under 5 if that zero is sharp."], "values": {"unscreened_plasma_energy_of_free_electrons_eV": 3.32, "least_unscreened_plasma_energy_over_polarisations_eV": 3.06, "polarisation_of_plasmon_and_onset": "across c", "lowest_plasmon_eV": null, "interband_onset_eV": null, "reflectance_percent": {"450 nm": 48, "550 nm": 52, "633 nm": 52, "650 nm": 53}, "permittivity_at_633_nm": {"ε1": 1.1, "ε2": 19}, "interband_ε2": {"0.5 eV": 49, "0.75 eV": 47, "1 eV": 29, "1.25 eV": 29, "1.5 eV": 22, "2 eV": 19, "3 eV": 11, "5 eV": 5.8}, "colour_CIELAB": {"L*": 77, "a*": 1, "b*": 3, "C*": 3}, "sunlight_absorbed_by_an_opaque_piece_percent": 44, "daylight_through_a_10_nm_film_percent": 26, "width_of_hyperbolic_range_eV": 0.0, "absorption_of_a_small_sphere_in_water_um2_per_um3": {"400 to 700 nm": 17, "700 to 1350 nm": 5.8}, "mean_interband_ε2_from_800_to_2500_nm": 35}, "structure": {"cell": {"a": 11.025, "c": 8.018}, "sites": [["Sr", "3a", 0, 0, 0], ["Pt", "18g", 0.3768, 0, 0.5], ["Pt", "18h", 0.0965, 0.9035, 0.3757], ["B", "18h", 0.1181, 0.8819, 0.6693]], "relaxed_in": "r²SCAN", "starting_structure": "a calculated one from the Alexandria database"}, "ground_state": {"method": "r²SCAN", "program": "dft", "energy_above_hull_meV_per_atom": 83, "magnetic_order": "none"}, "notes_on_the_results": {"notes": ["The free electrons' plasma energy is 3.32 eV (3.4 across c and 3.1 along c). The plasmon is given for light polarised across c, where the crystal conducts best. That polarisation's ε₁ first rises through zero at 1.10 eV, but with an ε₂ of 23 that is too damped to count as a plasmon. That polarisation has no plasmon up to 24 eV.", "For light polarised across c, the ε₂ of the transitions between bands is already over 1 at 0.3 eV, the lowest energy that is looked at, so no onset is given.", "At 633 nm, by axis, ε is 3.2 + 20i across c and −3.0 + 17i along c. Depending on the polarisation, it reflects 51% across c and 55% along c, a contrast of 3 points by the unrounded values.", "The absorption of a small sphere of it in water has no strong, clear peak between 0.5 and 5 eV, but rises to 57 μm² per μm³ by 5 eV. The sphere's plasmon needs ε₁ near −3.5 and a small ε₂.", "From 2.37 eV to 3.37 eV, ε₁ is negative for one polarisation and positive for another, and that is the widest of several such stretches. But to count as hyperbolic it has to be larger in size than ε₂ in both, and no such range is 0.05 eV wide. Within that stretch it comes nearest at 3.08 eV, where ε is 1.3 + 12i across c and −1.9 + 9.4i along c."]}, "run_times": {"this_property": ["r²SCAN single point with independent-particle optics (19 atoms, 208 k-points, 274 bands, k·p interpolation between the k-points): 6.8 min on 4 vCPUs (Intel Xeon)."]}}